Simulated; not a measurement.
{"material": "amorphous Nd₀.₆Ti₀.₄O₁.₇ on GaN", "family": "amorphous insulators on GaN and silicon carbide", "design": {"channel": "GaN", "host": "Nd", "guest": "Ti", "share": 0.4, "nitrogen": 0}, "what": "one periodic stack of amorphous Nd₀.₆Ti₀.₄O₁.₇ and GaN(0001), with two interfaces", "formula": "Ga120Nd24Ti16H18N120O77", "method": "Quenched from the melt with the learned potential PET-MAD, and partly relaxed in r²SCAN (our DFT code) with the channel's inner planes held. The barriers use this stack's line-up, HSE06 edges for the channel, and dielectric-dependent PBE0 edges for the vibrating glass. The channel is two mirrored halves, whose backs are capped with hydrogen and face each other across a gap.", "check_against_measurements": {"summary": "Barriers for holes were compared with 18 photoemission values from three groups, mostly of simple oxides on GaN. A change of insulator within one group's values was 0.63 eV off, against 1.03 eV for predicting no change, but among the metal oxides alone it was hardly better than predicting no change. Barriers for electrons failed the same check (1.6 eV off, no better than no change), and oxynitrides, the interface's own dipole and the other properties are unchecked.", "properties": {"barrier for holes": {"bar": "missed, with an error in a change of 0.63 eV, where 0.5 was allowed and predicting no change gives 1.03", "least_change_taken_as_resolved": "0.65 eV"}}, "failed": {"barrier for electrons": "an error in a change of 1.63 eV, against a bar of 0.50 and 1.60 for predicting no change"}}, "known_limit": "Against 12 measured cases on GaN and SiC, ten of this method's conduction edges were within about 0.8 eV, as often high as low. MgO's was about 3 eV too low, and that of an oxide of Al and Ti 1.5 eV too high. So a change in the barrier for electrons between insulators was no better than predicting none. Where our DFT code holds a lanthanide's 4f shell in the core, it uses pslibrary's PAW files with an added f projector. That projector was set by agreement with VASP, so a repeat in VASP isn't wholly independent.", "caveats": ["The learned potential treated Nd as La. DFT has Nd with its 4f shell in the core, so the edges leave out any 4f levels.", "By our own rule, a cell is partly crystallised if its cations' strongest Bragg peak is over half a perfect crystal's. Glassy ones have 0.15 to 0.4 of it, and some lie between.", "The hybrid's gaps of these glasses can miss those of real films by about 2 eV either way. Silica's is 9.9 eV against a measured 8.9 (Afanas'ev and Stesmans, 2000), and MgO's barriers on GaN are 2.3 eV for holes and 0.1 for electrons, against a measured 1.2 and 2.8 (Supardan and colleagues, 2019)."], "quench_ps": 13.8, "partly_crystallised": false, "strongest_bragg_peak_of_the_cations": 0.226, "barriers_ev": {"electrons": 1.356, "holes": 0.683}, "r2scan_gap_at_one_k_point_ev": 2.329, "largest_force_left_ev_angstrom": 0.101, "structure_from_learned_potential": {"lattice_angstrom": [[9.567, 5.524, 0.0], [-9.567, 5.524, 0.0], [0.0, 0.0, 47.604]], "sites_fractional": [["Ga", 0.0018, 0.5006, 0.5886], ["Ga", 0.1594, 0.8325, 0.5859], ["Ga", 0.0025, 0.0039, 0.5892], ["Ga", 0.1681, 0.3326, 0.5893], ["Ga", 0.3341, 0.6645, 0.5887], ["Ga", 0.3362, 0.1675, 0.5894], ["Ga", 0.5019, 0.5019, 0.5868], ["Ga", 0.6728, 0.8334, 0.5919], ["Ga", 0.4913, 0.992, 0.587], ["Ga", 0.6691, 0.3389, 0.589], ["Ga", 0.8328, 0.6652, 0.5892], ["Ga", 0.8376, 0.1671, 0.5912], ["N", 0.1681, 0.6667, 0.5754], ["N", 0.3297, 0.0, 0.5749], ["N", 0.1704, 0.1686, 0.5757], ["N", 0.332, 0.4997, 0.5753], ["N", 0.5037, 0.8308, 0.5765], ["N", 0.5025, 0.3342, 0.5752], ["N", 0.6689, 0.6681, 0.5758], ["N", 0.8329, 0.0009, 0.5766], ["N", 0.6642, 0.1644, 0.5782], ["N", 0.8361, 0.501, 0.5751], ["N", 0.9943, 0.8333, 0.575], ["N", 0.0017, 0.3332, 0.5766], ["Ga", 0.1669, 0.6661, 0.5344], ["Ga", 0.333, 0.0008, 0.534], ["Ga", 0.1672, 0.1669, 0.5348], ["Ga", 0.3326, 0.4997, 0.5344], ["Ga", 0.5013, 0.8324, 0.535], ["Ga", 0.5003, 0.3331, 0.5344], ["Ga", 0.6676, 0.6677, 0.5348], ["Ga", 0.8328, 0.9999, 0.5354], ["Ga", 0.6672, 0.1668, 0.5355], ["Ga", 0.8337, 0.5005, 0.5345], ["Ga", 0.9984, 0.8333, 0.5343], ["Ga", 0.0002, 0.3329, 0.5351], ["N", 0.0, 0.5, 0.5214], ["N", 0.1667, 0.8333, 0.5214], ["N", 0.0, 0.0, 0.5214], ["N", 0.1667, 0.3333, 0.5214], ["N", 0.3333, 0.6667, 0.5214], ["N", 0.3333, 0.1667, 0.5214], ["N", 0.5, 0.5, 0.5214], ["N", 0.6667, 0.8333, 0.5214], ["N", 0.5, 0.0, 0.5214], ["N", 0.6667, 0.3333, 0.5214], ["N", 0.8333, 0.6667, 0.5214], ["N", 0.8333, 0.1667, 0.5214], ["Ga", 0.0, 0.5, 0.4803], ["Ga", 0.1667, 0.8333, 0.4803], ["Ga", 0.0, 0.0, 0.4803], ["Ga", 0.1667, 0.3333, 0.4803], ["Ga", 0.3333, 0.6667, 0.4803], ["Ga", 0.3333, 0.1667, 0.4803], ["Ga", 0.5, 0.5, 0.4803], ["Ga", 0.6667, 0.8333, 0.4803], ["Ga", 0.5, 0.0, 0.4803], ["Ga", 0.6667, 0.3333, 0.4803], ["Ga", 0.8333, 0.6667, 0.4803], ["Ga", 0.8333, 0.1667, 0.4803], ["N", 0.1667, 0.6667, 0.4668], ["N", 0.3333, 1.0, 0.4668], ["N", 0.1667, 0.1667, 0.4668], ["N", 0.3333, 0.5, 0.4668], ["N", 0.5, 0.8333, 0.4668], ["N", 0.5, 0.3333, 0.4668], ["N", 0.6667, 0.6667, 0.4668], ["N", 0.8333, 1.0, 0.4668], ["N", 0.6667, 0.1667, 0.4668], ["N", 0.8333, 0.5, 0.4668], ["N", 0.0, 0.8333, 0.4668], ["N", 1.0, 0.3333, 0.4668], ["Ga", 0.1667, 0.6667, 0.4257], ["Ga", 0.3333, 1.0, 0.4257], ["Ga", 0.1667, 0.1667, 0.4257], ["Ga", 0.3333, 0.5, 0.4257], ["Ga", 0.5, 0.8333, 0.4257], ["Ga", 0.5, 0.3333, 0.4257], ["Ga", 0.6667, 0.6667, 0.4257], ["Ga", 0.8333, 1.0, 0.4257], ["Ga", 0.6667, 0.1667, 0.4257], ["Ga", 0.8333, 0.5, 0.4257], ["Ga", 0.0, 0.8333, 0.4257], ["Ga", 1.0, 0.3333, 0.4257], ["N", 0.0, 0.5, 0.4123], ["N", 0.1667, 0.8333, 0.4123], ["N", 0.0, 0.0, 0.4123], ["N", 0.1667, 0.3333, 0.4123], ["N", 0.3333, 0.6667, 0.4123], ["N", 0.3333, 0.1667, 0.4123], ["N", 0.5, 0.5, 0.4123], ["N", 0.6667, 0.8333, 0.4123], ["N", 0.5, 0.0, 0.4123], ["N", 0.6667, 0.3333, 0.4123], ["N", 0.8333, 0.6667, 0.4123], ["N", 0.8333, 0.1667, 0.4123], ["Ga", 0.0, 0.5, 0.3712], ["Ga", 0.1667, 0.8333, 0.3712], ["Ga", 0.0, 0.0, 0.3712], ["Ga", 0.1667, 0.3333, 0.3712], ["Ga", 0.3333, 0.6667, 0.3712], ["Ga", 0.3333, 0.1667, 0.3712], ["Ga", 0.5, 0.5, 0.3712], ["Ga", 0.6667, 0.8333, 0.3712], ["Ga", 0.5, 0.0, 0.3712], ["Ga", 0.6667, 0.3333, 0.3712], ["Ga", 0.8333, 0.6667, 0.3712], ["Ga", 0.8333, 0.1667, 0.3712], ["N", 0.1667, 0.6667, 0.3577], ["N", 0.3333, 1.0, 0.3577], ["N", 0.1667, 0.1667, 0.3577], ["N", 0.3333, 0.5, 0.3577], ["N", 0.5, 0.8333, 0.3577], ["N", 0.5, 0.3333, 0.3577], ["N", 0.6667, 0.6667, 0.3577], ["N", 0.8333, 1.0, 0.3577], ["N", 0.6667, 0.1667, 0.3577], ["N", 0.8333, 0.5, 0.3577], ["N", 0.0, 0.8333, 0.3577], ["N", 1.0, 0.3333, 0.3577], ["H", 0.3333, 1.0, 0.3363], ["H", 0.1667, 0.1667, 0.3363], ["H", 0.3333, 0.5, 0.3363], ["H", 0.5, 0.8333, 0.3363], ["H", 0.6667, 0.6667, 0.3363], ["H", 0.6667, 0.1667, 0.3363], ["H", 0.8333, 0.5, 0.3363], ["H", 0.0, 0.8333, 0.3363], ["H", 1.0, 0.3333, 0.3363], ["Ga", 0.9965, 0.4983, 0.0004], ["Ga", 0.1648, 0.8327, 0.0085], ["Ga", 0.9926, 0.994, 0.9997], ["Ga", 0.1661, 0.3359, 0.9979], ["Ga", 0.3309, 0.6664, 0.0001], ["Ga", 0.3271, 0.1664, 0.9977], ["Ga", 0.4987, 0.4995, 0.0038], ["Ga", 0.6687, 0.8337, 0.0001], ["Ga", 0.5048, 0.9992, 0.9981], ["Ga", 0.6628, 0.33, 0.0019], ["Ga", 0.8323, 0.6639, 0.001], ["Ga", 0.8375, 0.1669, 0.9977], ["N", 0.1652, 0.6651, 0.0138], ["N", 0.3345, 0.0011, 0.012], ["N", 0.1614, 0.1645, 0.0122], ["N", 0.3295, 0.5, 0.0141], ["N", 0.4992, 0.832, 0.0131], ["N", 0.4938, 0.3279, 0.0137], ["N", 0.6686, 0.6676, 0.0144], ["N", 0.8307, 0.999, 0.0137], ["N", 0.6682, 0.165, 0.0128], ["N", 0.8307, 0.4972, 0.0145], ["N", 0.9977, 0.8312, 0.0147], ["N", 0.0005, 0.3346, 0.013], ["Ga", 0.1666, 0.6642, 0.0556], ["Ga", 0.3365, 0.0031, 0.0548], ["Ga", 0.166, 0.1669, 0.0536], ["Ga", 0.3316, 0.4993, 0.0548], ["Ga", 0.5004, 0.8334, 0.0542], ["Ga", 0.4991, 0.3321, 0.0549], ["Ga", 0.6673, 0.6677, 0.0551], ["Ga", 0.8328, 0.0004, 0.0544], ["Ga", 0.668, 0.1662, 0.054], ["Ga", 0.8332, 0.4996, 0.055], ["Ga", 0.9977, 0.8335, 0.0559], ["Ga", 1.0, 0.3325, 0.054], ["N", 0.0, 0.5, 0.068], ["N", 0.1667, 0.8333, 0.068], ["N", 0.0, 0.0, 0.068], ["N", 0.1667, 0.3333, 0.068], ["N", 0.3333, 0.6667, 0.068], ["N", 0.3333, 0.1667, 0.068], ["N", 0.5, 0.5, 0.068], ["N", 0.6667, 0.8333, 0.068], ["N", 0.5, 0.0, 0.068], ["N", 0.6667, 0.3333, 0.068], ["N", 0.8333, 0.6667, 0.068], ["N", 0.8333, 0.1667, 0.068], ["Ga", 0.0, 0.5, 0.1091], ["Ga", 0.1667, 0.8333, 0.1091], ["Ga", 0.0, 0.0, 0.1091], ["Ga", 0.1667, 0.3333, 0.1091], ["Ga", 0.3333, 0.6667, 0.1091], ["Ga", 0.3333, 0.1667, 0.1091], ["Ga", 0.5, 0.5, 0.1091], ["Ga", 0.6667, 0.8333, 0.1091], ["Ga", 0.5, 0.0, 0.1091], ["Ga", 0.6667, 0.3333, 0.1091], ["Ga", 0.8333, 0.6667, 0.1091], ["Ga", 0.8333, 0.1667, 0.1091], ["N", 0.1667, 0.6667, 0.1226], ["N", 0.3333, 1.0, 0.1226], ["N", 0.1667, 0.1667, 0.1226], ["N", 0.3333, 0.5, 0.1226], ["N", 0.5, 0.8333, 0.1226], ["N", 0.5, 0.3333, 0.1226], ["N", 0.6667, 0.6667, 0.1226], ["N", 0.8333, 1.0, 0.1226], ["N", 0.6667, 0.1667, 0.1226], ["N", 0.8333, 0.5, 0.1226], ["N", 0.0, 0.8333, 0.1226], ["N", 1.0, 0.3333, 0.1226], ["Ga", 0.1667, 0.6667, 0.1637], ["Ga", 0.3333, 1.0, 0.1637], ["Ga", 0.1667, 0.1667, 0.1637], ["Ga", 0.3333, 0.5, 0.1637], ["Ga", 0.5, 0.8333, 0.1637], ["Ga", 0.5, 0.3333, 0.1637], ["Ga", 0.6667, 0.6667, 0.1637], ["Ga", 0.8333, 1.0, 0.1637], ["Ga", 0.6667, 0.1667, 0.1637], ["Ga", 0.8333, 0.5, 0.1637], ["Ga", 0.0, 0.8333, 0.1637], ["Ga", 1.0, 0.3333, 0.1637], ["N", 0.0, 0.5, 0.1771], ["N", 0.1667, 0.8333, 0.1771], ["N", 0.0, 0.0, 0.1771], ["N", 0.1667, 0.3333, 0.1771], ["N", 0.3333, 0.6667, 0.1771], ["N", 0.3333, 0.1667, 0.1771], ["N", 0.5, 0.5, 0.1771], ["N", 0.6667, 0.8333, 0.1771], ["N", 0.5, 0.0, 0.1771], ["N", 0.6667, 0.3333, 0.1771], ["N", 0.8333, 0.6667, 0.1771], ["N", 0.8333, 0.1667, 0.1771], ["Ga", 0.0, 0.5, 0.2182], ["Ga", 0.1667, 0.8333, 0.2182], ["Ga", 0.0, 0.0, 0.2182], ["Ga", 0.1667, 0.3333, 0.2182], ["Ga", 0.3333, 0.6667, 0.2182], ["Ga", 0.3333, 0.1667, 0.2182], ["Ga", 0.5, 0.5, 0.2182], ["Ga", 0.6667, 0.8333, 0.2182], ["Ga", 0.5, 0.0, 0.2182], ["Ga", 0.6667, 0.3333, 0.2182], ["Ga", 0.8333, 0.6667, 0.2182], ["Ga", 0.8333, 0.1667, 0.2182], ["N", 0.1667, 0.6667, 0.2317], ["N", 0.3333, 1.0, 0.2317], ["N", 0.1667, 0.1667, 0.2317], ["N", 0.3333, 0.5, 0.2317], ["N", 0.5, 0.8333, 0.2317], ["N", 0.5, 0.3333, 0.2317], ["N", 0.6667, 0.6667, 0.2317], ["N", 0.8333, 1.0, 0.2317], ["N", 0.6667, 0.1667, 0.2317], ["N", 0.8333, 0.5, 0.2317], ["N", 0.0, 0.8333, 0.2317], ["N", 1.0, 0.3333, 0.2317], ["H", 0.3333, 1.0, 0.2531], ["H", 0.1667, 0.1667, 0.2531], ["H", 0.3333, 0.5, 0.2531], ["H", 0.5, 0.8333, 0.2531], ["H", 0.6667, 0.6667, 0.2531], ["H", 0.6667, 0.1667, 0.2531], ["H", 0.8333, 0.5, 0.2531], ["H", 0.0, 0.8333, 0.2531], ["H", 1.0, 0.3333, 0.2531], ["O", 0.1941, 0.5295, 0.758], ["Ti", 0.3479, 0.3383, 0.6422], ["Ti", 0.9161, 0.1041, 0.7812], ["Ti", 0.8212, 0.363, 0.8072], ["Nd", 0.509, 0.3875, 0.8028], ["O", 0.5409, 0.1821, 0.6907], ["O", 0.0665, 0.2865, 0.7175], ["O", 0.1706, 0.3446, 0.9594], ["O", 0.82, 0.3501, 0.6759], ["O", 0.3666, 0.4361, 0.7405], ["O", 0.2508, 0.8101, 0.6773], ["Nd", 0.582, 0.0701, 0.7726], ["O", 0.3889, 0.07, 0.7442], ["O", 0.4873, 0.1664, 0.9129], ["Ti", 0.8557, 0.5073, 0.6461], ["Nd", 0.4846, 0.3621, 0.9292], ["Nd", 0.4729, 0.7542, 0.8776], ["O", 0.8443, 0.1789, 0.63], ["O", 0.1299, 0.2337, 0.8416], ["Ti", 0.2899, 0.3209, 0.8659], ["O", 0.2606, 0.7116, 0.8386], ["O", 0.4936, 0.5125, 0.9654], ["O", 0.5057, 0.0, 0.9598], ["O", 0.9728, 0.2176, 0.9011], ["O", 0.0752, 0.2732, 0.7812], ["Nd", 0.9258, 0.8629, 0.6582], ["O", 0.5691, 0.8787, 0.7374], ["O", 0.6548, 0.8098, 0.9607], ["O", 0.1875, 0.7482, 0.7311], ["O", 0.1361, 0.5302, 0.6837], ["O", 0.0805, 0.9012, 0.9129], ["Ti", 0.0624, 0.5964, 0.7564], ["O", 0.92, 0.3541, 0.8387], ["Nd", 0.8515, 0.1185, 0.8602], ["O", 0.7015, 0.1908, 0.8736], ["O", 0.1447, 0.8186, 0.6248], ["O", 0.6953, 0.7612, 0.7019], ["O", 0.2838, 0.1605, 0.7994], ["O", 0.6813, 0.8127, 0.6306], ["O", 0.896, 0.704, 0.8593], ["Nd", 0.3156, 0.9673, 0.934], ["O", 0.7406, 0.5365, 0.9155], ["Ti", 0.2842, 0.8088, 0.6399], ["Nd", 0.1323, 0.8116, 0.8688], ["Nd", 0.8639, 0.7266, 0.8128], ["O", 0.4025, 0.4191, 0.6763], ["O", 0.6541, 0.2918, 0.7858], ["O", 0.0066, 0.8991, 0.7205], ["Ti", 0.0903, 0.6455, 0.6967], ["O", 0.165, 0.1394, 0.6859], ["O", 0.8593, 0.1633, 0.96], ["Ti", 0.8181, 0.4826, 0.9455], ["Ti", 0.1514, 0.0762, 0.8251], ["O", 0.9922, 0.5176, 0.962], ["O", 0.6637, 0.3469, 0.9628], ["Nd", 0.0193, 0.293, 0.6659], ["O", 0.0129, 0.012, 0.627], ["O", 0.4993, 0.6215, 0.9143], ["O", 0.39, 0.8102, 0.7815], ["O", 0.7032, 0.9317, 0.8945], ["Nd", 0.8049, 0.6574, 0.7336], ["Ti", 0.0409, 0.0804, 0.7144], ["Nd", 0.1709, 0.9574, 0.7639], ["Ti", 0.1755, 0.3534, 0.7474], ["O", 0.758, 0.4726, 0.8245], ["O", 0.4821, 0.5001, 0.6254], ["O", 0.8454, 0.3715, 0.9197], ["O", 0.8349, 0.6485, 0.6285], ["O", 0.8567, 0.0146, 0.747], ["O", 0.372, 0.8968, 0.8897], ["O", 0.2287, 0.0738, 0.8587], ["Nd", 0.6392, 0.1415, 0.6488], ["O", 0.4445, 0.9613, 0.6263], ["O", 0.383, 0.5047, 0.8019], ["O", 0.1759, 0.1604, 0.7437], ["O", 0.2803, 0.2834, 0.903], ["O", 0.9786, 0.4858, 0.7893], ["O", 0.5582, 0.8385, 0.8328], ["Nd", 0.8336, 0.467, 0.8744], ["O", 0.3136, 0.1589, 0.9588], ["O", 0.6948, 0.3602, 0.6281], ["O", 0.1035, 0.8893, 0.8168], ["O", 0.3673, 0.1978, 0.628], ["Nd", 0.8387, 0.7895, 0.9257], ["O", 0.7966, 0.153, 0.7976], ["Ti", 0.4077, 0.8422, 0.8186], ["O", 0.9495, 0.0007, 0.8073], ["Nd", 0.3926, 0.2711, 0.7134], ["O", 0.302, 0.4892, 0.8644], ["O", 0.6483, 0.4173, 0.7229], ["O", 0.946, 0.5192, 0.7274], ["Nd", 0.4666, 0.6549, 0.7645], ["O", 0.9388, 0.6418, 0.6779], ["Nd", 0.0858, 0.4492, 0.9236], ["Ti", 0.7128, 0.3052, 0.7091], ["O", 0.883, 0.0446, 0.6894], ["O", 0.9654, 0.952, 0.9624], ["O", 0.3322, 0.668, 0.9603], ["Nd", 0.5154, 0.6763, 0.6598], ["O", 0.3298, 0.6762, 0.6287], ["O", 0.709, 0.1701, 0.7295], ["O", 0.4558, 0.0247, 0.8196], ["O", 0.5945, 0.9301, 0.6826], ["Nd", 0.4748, 0.1294, 0.8645], ["Nd", 0.701, 0.115, 0.9257], ["Nd", 0.0847, 0.1415, 0.9338], ["O", 0.0617, 0.5916, 0.8902], ["Nd", 0.1687, 0.4636, 0.8209], ["O", 0.6747, 0.6297, 0.7752], ["Nd", 0.4208, 0.9374, 0.7115], ["Ti", 0.7151, 0.9315, 0.7108], ["O", 0.1883, 0.3358, 0.629], ["Ti", 0.4889, 0.6611, 0.9497], ["O", 0.9859, 0.7124, 0.7688], ["O", 0.8418, 0.6531, 0.9627], ["O", 0.9925, 0.501, 0.6281], ["O", 0.4585, 0.3443, 0.8524]]}, "structure_after_r2scan": {"lattice_angstrom": [[9.567, 5.524, 0.0], [-9.567, 5.524, 0.0], [0.0, 0.0, 47.604]], "sites_fractional": [["Ga", 0.0025, 0.4996, 0.589], ["Ga", 0.1618, 0.8318, 0.5867], ["Ga", 0.0041, 0.0027, 0.5903], ["Ga", 0.1692, 0.3326, 0.5909], ["Ga", 0.336, 0.6652, 0.5895], ["Ga", 0.3363, 0.1677, 0.5902], ["Ga", 0.4988, 0.4979, 0.5891], ["Ga", 0.6741, 0.8313, 0.5926], ["Ga", 0.4955, 0.995, 0.5874], ["Ga", 0.6706, 0.3393, 0.5895], ["Ga", 0.8336, 0.6648, 0.5892], ["Ga", 0.8368, 0.1664, 0.5923], ["N", 0.1695, 0.6656, 0.5757], ["N", 0.3314, 0.0002, 0.5753], ["N", 0.1713, 0.1694, 0.5762], ["N", 0.3317, 0.4992, 0.5759], ["N", 0.5054, 0.8316, 0.5768], ["N", 0.5029, 0.3335, 0.5759], ["N", 0.6668, 0.6642, 0.5763], ["N", 0.834, 0.0004, 0.5772], ["N", 0.6666, 0.1664, 0.5779], ["N", 0.8375, 0.5008, 0.5752], ["N", 0.9968, 0.8325, 0.5753], ["N", 0.0023, 0.3319, 0.5771], ["Ga", 0.1671, 0.666, 0.5347], ["Ga", 0.333, 0.001, 0.5345], ["Ga", 0.1673, 0.1672, 0.5354], ["Ga", 0.3325, 0.4995, 0.5351], ["Ga", 0.5015, 0.8325, 0.5354], ["Ga", 0.5004, 0.3334, 0.535], ["Ga", 0.6667, 0.6668, 0.5354], ["Ga", 0.833, 0.9999, 0.536], ["Ga", 0.6676, 0.1672, 0.5357], ["Ga", 0.8339, 0.5005, 0.5347], ["Ga", 0.9988, 0.8334, 0.5347], ["Ga", 0.0005, 0.3326, 0.5356], ["N", 0.0, 0.5, 0.5214], ["N", 0.1667, 0.8333, 0.5214], ["N", 0.0, 0.0, 0.5214], ["N", 0.1667, 0.3333, 0.5214], ["N", 0.3333, 0.6667, 0.5214], ["N", 0.3333, 0.1667, 0.5214], ["N", 0.5, 0.5, 0.5214], ["N", 0.6667, 0.8333, 0.5214], ["N", 0.5, 0.0, 0.5214], ["N", 0.6667, 0.3333, 0.5214], ["N", 0.8333, 0.6667, 0.5214], ["N", 0.8333, 0.1667, 0.5214], ["Ga", 0.0, 0.5, 0.4803], ["Ga", 0.1667, 0.8333, 0.4803], ["Ga", 0.0, 0.0, 0.4803], ["Ga", 0.1667, 0.3333, 0.4803], ["Ga", 0.3333, 0.6667, 0.4803], ["Ga", 0.3333, 0.1667, 0.4803], ["Ga", 0.5, 0.5, 0.4803], ["Ga", 0.6667, 0.8333, 0.4803], ["Ga", 0.5, 0.0, 0.4803], ["Ga", 0.6667, 0.3333, 0.4803], ["Ga", 0.8333, 0.6667, 0.4803], ["Ga", 0.8333, 0.1667, 0.4803], ["N", 0.1667, 0.6667, 0.4668], ["N", 0.3333, 1.0, 0.4668], ["N", 0.1667, 0.1667, 0.4668], ["N", 0.3333, 0.5, 0.4668], ["N", 0.5, 0.8333, 0.4668], ["N", 0.5, 0.3333, 0.4668], ["N", 0.6667, 0.6667, 0.4668], ["N", 0.8333, 1.0, 0.4668], ["N", 0.6667, 0.1667, 0.4668], ["N", 0.8333, 0.5, 0.4668], ["N", 0.0, 0.8333, 0.4668], ["N", 1.0, 0.3333, 0.4668], ["Ga", 0.1667, 0.6667, 0.4257], ["Ga", 0.3333, 1.0, 0.4257], ["Ga", 0.1667, 0.1667, 0.4257], ["Ga", 0.3333, 0.5, 0.4257], ["Ga", 0.5, 0.8333, 0.4257], ["Ga", 0.5, 0.3333, 0.4257], ["Ga", 0.6667, 0.6667, 0.4257], ["Ga", 0.8333, 1.0, 0.4257], ["Ga", 0.6667, 0.1667, 0.4257], ["Ga", 0.8333, 0.5, 0.4257], ["Ga", 0.0, 0.8333, 0.4257], ["Ga", 1.0, 0.3333, 0.4257], ["N", 0.0, 0.5, 0.4123], ["N", 0.1667, 0.8333, 0.4123], ["N", 0.0, 0.0, 0.4123], ["N", 0.1667, 0.3333, 0.4123], ["N", 0.3333, 0.6667, 0.4123], ["N", 0.3333, 0.1667, 0.4123], ["N", 0.5, 0.5, 0.4123], ["N", 0.6667, 0.8333, 0.4123], ["N", 0.5, 0.0, 0.4123], ["N", 0.6667, 0.3333, 0.4123], ["N", 0.8333, 0.6667, 0.4123], ["N", 0.8333, 0.1667, 0.4123], ["Ga", 0.0, 0.5, 0.3712], ["Ga", 0.1667, 0.8333, 0.3712], ["Ga", 0.0, 0.0, 0.3712], ["Ga", 0.1667, 0.3333, 0.3712], ["Ga", 0.3333, 0.6667, 0.3712], ["Ga", 0.3333, 0.1667, 0.3712], ["Ga", 0.5, 0.5, 0.3712], ["Ga", 0.6667, 0.8333, 0.3712], ["Ga", 0.5, 0.0, 0.3712], ["Ga", 0.6667, 0.3333, 0.3712], ["Ga", 0.8333, 0.6667, 0.3712], ["Ga", 0.8333, 0.1667, 0.3712], ["N", 0.1667, 0.6667, 0.3577], ["N", 0.3333, 1.0, 0.3577], ["N", 0.1667, 0.1667, 0.3577], ["N", 0.3333, 0.5, 0.3577], ["N", 0.5, 0.8333, 0.3577], ["N", 0.5, 0.3333, 0.3577], ["N", 0.6667, 0.6667, 0.3577], ["N", 0.8333, 1.0, 0.3577], ["N", 0.6667, 0.1667, 0.3577], ["N", 0.8333, 0.5, 0.3577], ["N", 0.0, 0.8333, 0.3577], ["N", 1.0, 0.3333, 0.3577], ["H", 0.3333, 1.0, 0.3363], ["H", 0.1667, 0.1667, 0.3363], ["H", 0.3333, 0.5, 0.3363], ["H", 0.5, 0.8333, 0.3363], ["H", 0.6667, 0.6667, 0.3363], ["H", 0.6667, 0.1667, 0.3363], ["H", 0.8333, 0.5, 0.3363], ["H", 0.0, 0.8333, 0.3363], ["H", 1.0, 0.3333, 0.3363], ["Ga", 0.9971, 0.4993, 0.0001], ["Ga", 0.1651, 0.8343, 0.0076], ["Ga", 0.9944, 0.9985, 0.9989], ["Ga", 0.1649, 0.3373, 0.997], ["Ga", 0.3321, 0.6676, 0.9992], ["Ga", 0.3281, 0.1698, 0.9966], ["Ga", 0.4987, 0.5008, 0.0029], ["Ga", 0.6703, 0.836, 0.9995], ["Ga", 0.504, 0.0009, 0.9965], ["Ga", 0.6629, 0.3319, 0.0011], ["Ga", 0.8336, 0.6663, 0.0011], ["Ga", 0.8352, 0.1684, 0.9969], ["N", 0.1664, 0.6669, 0.0134], ["N", 0.3347, 0.0036, 0.0115], ["N", 0.1632, 0.1677, 0.0119], ["N", 0.3299, 0.5012, 0.0136], ["N", 0.5003, 0.8342, 0.0124], ["N", 0.4947, 0.3304, 0.0133], ["N", 0.6686, 0.6686, 0.0141], ["N", 0.8315, 0.0015, 0.0133], ["N", 0.6661, 0.1663, 0.0124], ["N", 0.8312, 0.4987, 0.0143], ["N", 0.9986, 0.8344, 0.0144], ["N", 0.9998, 0.3352, 0.0129], ["Ga", 0.1668, 0.6645, 0.0552], ["Ga", 0.3367, 0.0036, 0.0542], ["Ga", 0.1663, 0.1675, 0.0532], ["Ga", 0.3314, 0.4993, 0.0543], ["Ga", 0.5005, 0.8339, 0.0536], ["Ga", 0.4991, 0.3324, 0.0544], ["Ga", 0.6671, 0.6677, 0.0548], ["Ga", 0.8328, 0.0007, 0.054], ["Ga", 0.6675, 0.1662, 0.0535], ["Ga", 0.833, 0.4995, 0.0548], ["Ga", 0.9979, 0.834, 0.0555], ["Ga", 0.9999, 0.3325, 0.0536], ["N", 0.0, 0.5, 0.068], ["N", 0.1667, 0.8333, 0.068], ["N", 0.0, 0.0, 0.068], ["N", 0.1667, 0.3333, 0.068], ["N", 0.3333, 0.6667, 0.068], ["N", 0.3333, 0.1667, 0.068], ["N", 0.5, 0.5, 0.068], ["N", 0.6667, 0.8333, 0.068], ["N", 0.5, 0.0, 0.068], ["N", 0.6667, 0.3333, 0.068], ["N", 0.8333, 0.6667, 0.068], ["N", 0.8333, 0.1667, 0.068], ["Ga", 0.0, 0.5, 0.1091], ["Ga", 0.1667, 0.8333, 0.1091], ["Ga", 0.0, 0.0, 0.1091], ["Ga", 0.1667, 0.3333, 0.1091], ["Ga", 0.3333, 0.6667, 0.1091], ["Ga", 0.3333, 0.1667, 0.1091], ["Ga", 0.5, 0.5, 0.1091], ["Ga", 0.6667, 0.8333, 0.1091], ["Ga", 0.5, 0.0, 0.1091], ["Ga", 0.6667, 0.3333, 0.1091], ["Ga", 0.8333, 0.6667, 0.1091], ["Ga", 0.8333, 0.1667, 0.1091], ["N", 0.1667, 0.6667, 0.1226], ["N", 0.3333, 1.0, 0.1226], ["N", 0.1667, 0.1667, 0.1226], ["N", 0.3333, 0.5, 0.1226], ["N", 0.5, 0.8333, 0.1226], ["N", 0.5, 0.3333, 0.1226], ["N", 0.6667, 0.6667, 0.1226], ["N", 0.8333, 1.0, 0.1226], ["N", 0.6667, 0.1667, 0.1226], ["N", 0.8333, 0.5, 0.1226], ["N", 0.0, 0.8333, 0.1226], ["N", 1.0, 0.3333, 0.1226], ["Ga", 0.1667, 0.6667, 0.1637], ["Ga", 0.3333, 1.0, 0.1637], ["Ga", 0.1667, 0.1667, 0.1637], ["Ga", 0.3333, 0.5, 0.1637], ["Ga", 0.5, 0.8333, 0.1637], ["Ga", 0.5, 0.3333, 0.1637], ["Ga", 0.6667, 0.6667, 0.1637], ["Ga", 0.8333, 1.0, 0.1637], ["Ga", 0.6667, 0.1667, 0.1637], ["Ga", 0.8333, 0.5, 0.1637], ["Ga", 0.0, 0.8333, 0.1637], ["Ga", 1.0, 0.3333, 0.1637], ["N", 0.0, 0.5, 0.1771], ["N", 0.1667, 0.8333, 0.1771], ["N", 0.0, 0.0, 0.1771], ["N", 0.1667, 0.3333, 0.1771], ["N", 0.3333, 0.6667, 0.1771], ["N", 0.3333, 0.1667, 0.1771], ["N", 0.5, 0.5, 0.1771], ["N", 0.6667, 0.8333, 0.1771], ["N", 0.5, 0.0, 0.1771], ["N", 0.6667, 0.3333, 0.1771], ["N", 0.8333, 0.6667, 0.1771], ["N", 0.8333, 0.1667, 0.1771], ["Ga", 0.0, 0.5, 0.2182], ["Ga", 0.1667, 0.8333, 0.2182], ["Ga", 0.0, 0.0, 0.2182], ["Ga", 0.1667, 0.3333, 0.2182], ["Ga", 0.3333, 0.6667, 0.2182], ["Ga", 0.3333, 0.1667, 0.2182], ["Ga", 0.5, 0.5, 0.2182], ["Ga", 0.6667, 0.8333, 0.2182], ["Ga", 0.5, 0.0, 0.2182], ["Ga", 0.6667, 0.3333, 0.2182], ["Ga", 0.8333, 0.6667, 0.2182], ["Ga", 0.8333, 0.1667, 0.2182], ["N", 0.1667, 0.6667, 0.2317], ["N", 0.3333, 1.0, 0.2317], ["N", 0.1667, 0.1667, 0.2317], ["N", 0.3333, 0.5, 0.2317], ["N", 0.5, 0.8333, 0.2317], ["N", 0.5, 0.3333, 0.2317], ["N", 0.6667, 0.6667, 0.2317], ["N", 0.8333, 1.0, 0.2317], ["N", 0.6667, 0.1667, 0.2317], ["N", 0.8333, 0.5, 0.2317], ["N", 0.0, 0.8333, 0.2317], ["N", 1.0, 0.3333, 0.2317], ["H", 0.3333, 1.0, 0.2531], ["H", 0.1667, 0.1667, 0.2531], ["H", 0.3333, 0.5, 0.2531], ["H", 0.5, 0.8333, 0.2531], ["H", 0.6667, 0.6667, 0.2531], ["H", 0.6667, 0.1667, 0.2531], ["H", 0.8333, 0.5, 0.2531], ["H", 0.0, 0.8333, 0.2531], ["H", 1.0, 0.3333, 0.2531], ["O", 0.201, 0.546, 0.7567], ["Ti", 0.3247, 0.3127, 0.6479], ["Ti", 0.9267, 0.1056, 0.7773], ["Ti", 0.8315, 0.3978, 0.8083], ["Nd", 0.5204, 0.4077, 0.8042], ["O", 0.5462, 0.1925, 0.6932], ["O", 0.0766, 0.3031, 0.7151], ["O", 0.1617, 0.345, 0.9587], ["O", 0.8231, 0.357, 0.6769], ["O", 0.3734, 0.4511, 0.74], ["O", 0.2722, 0.8296, 0.6785], ["Nd", 0.5894, 0.0785, 0.7752], ["O", 0.4027, 0.0821, 0.7462], ["O", 0.4985, 0.1819, 0.9116], ["Ti", 0.859, 0.5103, 0.6466], ["Nd", 0.4924, 0.3732, 0.9276], ["Nd", 0.475, 0.7706, 0.8787], ["O", 0.8377, 0.1796, 0.6309], ["O", 0.1349, 0.24, 0.8401], ["Ti", 0.2934, 0.3333, 0.865], ["O", 0.2517, 0.7118, 0.8364], ["O", 0.4947, 0.5132, 0.9643], ["O", 0.4993, 0.0019, 0.9583], ["O", 0.9823, 0.2307, 0.9006], ["O", 0.0741, 0.2864, 0.7789], ["Nd", 0.9027, 0.853, 0.6582], ["O", 0.5833, 0.886, 0.7363], ["O", 0.6623, 0.8095, 0.9603], ["O", 0.2012, 0.7715, 0.7315], ["O", 0.1342, 0.5461, 0.6826], ["O", 0.0878, 0.9191, 0.9133], ["Ti", 0.0756, 0.6221, 0.7556], ["O", 0.9262, 0.3679, 0.837], ["Nd", 0.853, 0.1441, 0.8601], ["O", 0.7116, 0.2263, 0.872], ["O", 0.158, 0.8143, 0.6253], ["O", 0.7068, 0.7712, 0.6984], ["O", 0.3061, 0.1766, 0.7995], ["O", 0.6875, 0.8049, 0.631], ["O", 0.91, 0.7244, 0.8584], ["Nd", 0.3208, 0.9873, 0.9306], ["O", 0.743, 0.5466, 0.9154], ["Ti", 0.3027, 0.8204, 0.6412], ["Nd", 0.1427, 0.8225, 0.8659], ["Nd", 0.8849, 0.7495, 0.8104], ["O", 0.4301, 0.4298, 0.6776], ["O", 0.6589, 0.2955, 0.7914], ["O", 0.0233, 0.9168, 0.7129], ["Ti", 0.0995, 0.6688, 0.696], ["O", 0.1987, 0.1849, 0.6818], ["O", 0.8438, 0.1672, 0.9594], ["Ti", 0.8207, 0.4883, 0.9451], ["Ti", 0.1679, 0.0864, 0.824], ["O", 0.9934, 0.5193, 0.9618], ["O", 0.664, 0.3539, 0.962], ["Nd", 0.0139, 0.3055, 0.6654], ["O", 0.0187, 0.0054, 0.6276], ["O", 0.507, 0.6321, 0.9128], ["O", 0.4142, 0.8252, 0.7812], ["O", 0.692, 0.9618, 0.8921], ["Nd", 0.8156, 0.6741, 0.7327], ["Ti", 0.0584, 0.0964, 0.7098], ["Nd", 0.1822, 0.9798, 0.7631], ["Ti", 0.1805, 0.3713, 0.7458], ["O", 0.7688, 0.5048, 0.8244], ["O", 0.4644, 0.4844, 0.6269], ["O", 0.8474, 0.3814, 0.9187], ["O", 0.8399, 0.6498, 0.6282], ["O", 0.8739, 0.0227, 0.7419], ["O", 0.3748, 0.9133, 0.8878], ["O", 0.2376, 0.08, 0.8584], ["Nd", 0.6392, 0.1521, 0.6512], ["O", 0.459, 0.9737, 0.6266], ["O", 0.3858, 0.5118, 0.801], ["O", 0.1842, 0.1707, 0.7412], ["O", 0.2892, 0.2959, 0.9024], ["O", 0.9891, 0.5145, 0.7891], ["O", 0.5489, 0.8164, 0.8342], ["Nd", 0.8437, 0.4914, 0.8748], ["O", 0.3185, 0.1719, 0.9576], ["O", 0.6976, 0.364, 0.6285], ["O", 0.1262, 0.9001, 0.8162], ["O", 0.3621, 0.1951, 0.6289], ["Nd", 0.8547, 0.7977, 0.9273], ["O", 0.7936, 0.1123, 0.7972], ["Ti", 0.4124, 0.839, 0.8188], ["O", 0.9829, 0.0058, 0.7998], ["Nd", 0.4067, 0.2891, 0.7153], ["O", 0.302, 0.4982, 0.8633], ["O", 0.6587, 0.4359, 0.7242], ["O", 0.9568, 0.5465, 0.727], ["Nd", 0.4778, 0.6634, 0.7643], ["O", 0.9426, 0.6547, 0.6775], ["Nd", 0.0814, 0.4527, 0.9232], ["Ti", 0.7175, 0.3175, 0.7109], ["O", 0.9, 0.0601, 0.6865], ["O", 0.9727, 0.967, 0.9615], ["O", 0.3366, 0.6676, 0.9597], ["Nd", 0.5117, 0.6567, 0.6585], ["O", 0.3436, 0.684, 0.6296], ["O", 0.7196, 0.1952, 0.734], ["O", 0.472, 0.0239, 0.822], ["O", 0.6141, 0.9644, 0.6832], ["Nd", 0.4812, 0.1434, 0.8627], ["Nd", 0.6956, 0.132, 0.9241], ["Nd", 0.0964, 0.1523, 0.9318], ["O", 0.067, 0.6062, 0.8908], ["Nd", 0.173, 0.4698, 0.8192], ["O", 0.6853, 0.6475, 0.7743], ["Nd", 0.4357, 0.9504, 0.7136], ["Ti", 0.7275, 0.9422, 0.7091], ["O", 0.1807, 0.3327, 0.6309], ["Ti", 0.4946, 0.6648, 0.9486], ["O", 0.9942, 0.7401, 0.7669], ["O", 0.8537, 0.6623, 0.963], ["O", 0.9916, 0.4961, 0.6285], ["O", 0.4641, 0.3547, 0.8517]]}, "definitions": "The barrier for holes is the channel's valence edge less the insulator's, and that for electrons is the insulator's conduction edge less the channel's. By our own rule, the glass's valence edge passes over one filled level for every 20 anions, which in oxides usually puts it 0.2 to 0.7 eV under the highest, and with nitrogen can put it further. Its conduction edge passes over up to as many empty levels that are spread over fewer than ten atoms.", "run_times": ["r²SCAN and HSE06 on the channel's crystal in our DFT code (4 atoms): 11 s on 16 vCPUs (Intel Xeon).", "melt, quench and vibrations of the glass with PET-MAD, 6 runs (100 atoms): 1,339 to 1,452 s each on 4 vCPUs (AMD EPYC).", "r²SCAN relaxation of the glass in our DFT code, 6 runs (100 atoms): 347 to 812 s each on 16 vCPUs (AMD EPYC, Intel Xeon).", "levels of the glass in our DFT code, once with HSE06 and twice with dielectric-dependent PBE0, 6 runs (100 atoms): 278 to 523 s each on 16 vCPUs (AMD EPYC, Intel Xeon).", "melt and quench of the insulator on the channel with PET-MAD, 10 runs (285 atoms): 710 to 1,523 s each on 16 vCPUs (AMD EPYC, Intel Xeon).", "r²SCAN relaxation of the stack in our DFT code, 10 runs (375 atoms): 509 to 1,657 s each on 16 vCPUs (AMD EPYC, Intel Xeon)."]}